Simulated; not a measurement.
{"formula": "RbNa2TmF6", "space_group": "R3", "property": "point defect", "of": {"defect": "Rb vacancy"}, "method": {"name": "r²SCAN supercell at one k-point, searched from several starting structures in PBEsol, corrected for its size, and set against HSE06's band edges", "program": "VASP 6.6.1, with our DFT code for the band edges and the permittivity, and pydefect 0.10.1 for the correction"}, "notes": ["Charges from +3 to −1 were calculated, in a supercell of 60 atoms whose images lie 10.5 Å apart. There, at one mean-value k-point, away from Γ, VASP relaxed 14 defect structures with PBEsol, and then, with r²SCAN, the best at each charge that the defect held. A relaxation stops, often at its first step in the second functional, once it is predicted to gain under 4 meV more in the first or 8 meV in the second, and that gain is counted. One that runs out of steps may have up to 50 meV left. The size correction (after Kumagai and Oba) uses a static permittivity of 4.9 to 5.9 by axis.", "The remaining notes are on the crystal's structure and ground state.", "Tm is calculated as trivalent, with its 4f electrons held in the core, so their moment and levels are left out. Its PAW file is pslibrary's, regenerated with an added f projector that was set by agreement with VASP.", "Tm's empty 4f level may really lie below the conduction band, and narrow the gap.", "The gap in r²SCAN is usually too narrow, unless a real 4f level lies inside it."], "caution": "Some of these results are doubtful; see the notes after them.", "structure": {"cell": {"a": 5.939, "c": 15.835}, "sites": [["Rb", "3a", 0, 0, 0], ["Na", "3a", 0, 0, 0.2176], ["Na", "3a", 0, 0, 0.7309], ["Tm", "3a", 0, 0, 0.5267], ["F", "9b", 0.0112, 0.3436, 0.1335], ["F", "9b", 0.1182, 0.7482, 0.2845]], "relaxed_in": "r²SCAN", "starting_structure": "a calculated one from the Alexandria database"}, "values": {"stable_charges": null, "transition_levels": null, "formation_energy_with_fermi_level_at_valence_band_top_eV": null, "formation_energy_with_fermi_level_in_mid_gap_eV": null}, "ground_state": {"method": "r²SCAN", "program": "our DFT code", "energy_above_hull_meV_per_atom": 58, "magnetic_order_without_4f_moments": "none"}, "notes_on_the_results": {"notes": ["The band edges are HSE06's, by our DFT code, 8.5 eV apart. Aligned by the mean electrostatic potential, HSE06's valence-band top lies 1.05 eV below r²SCAN's, and its conduction-band bottom 0.28 eV above r²SCAN's, whose gap is 7.19 eV with the supercell's settings. The 4f electrons of Tm are held in the core, so any band edge, level or trapping that they would bring is left out. Unless it is said below, a deep level stays put while those edges move, so its depth changes by that edge's shift.", "The defect's levels aren't settled, since at a charge of +3 the whole cell rearranged. Started from the same rearrangement, the perfect supercell gains nothing that matters in PBEsol, so the rearrangement is the defect's own, and reaches too far for this cell.", "The study goes on without counting those runs of the defect, so none of the numbers below is settled. That leaves no calculated state at a charge of +3, though one there may be stable. It may lie far lower, so any formation energy below may be far too high, and any charge beyond those that were calculated is a guess. As the Fermi level rises through the gap, the defect's charge goes from 0 to −1. (0/−1) lies 2.94 eV above the valence-band top and 5.59 eV below the conduction-band bottom: its hole traps itself on a pair of F that were 2.77 Å apart. That comes from the closed shell's own orbital, counted from the band edge, which avoids the self-interaction that spreads such a carrier. This level moves with that edge, so HSE06's shift is no part of its depth. A missing state could only deepen the acceptor level.", "At a charge of −1, its 6 nearest F (at first 2.69 to 2.92 Å away) move about 0.1 Å outwards. At a charge of 0 the defect has the trapped hole. It is shared by two F, which close from 2.77 to 2.03 Å and hold 68% and 31% of its orbital.", "Formation energy, not settled: −0.50 eV with the Fermi level in mid-gap (0.82 eV at the valence-band top and −4.77 eV at the conduction-band bottom), under the conditions of growth that favour the defect most, with a chemical potential, counted from the element at 0 K, of −4.90 eV for Rb, in equilibrium with F₂ gas at 1000 K and 1 bar, solid NaTmF₄ (structure by analogy) and solid Rb₂NaTmF₆ (structure by analogy). Under the conditions that favour it least, it costs 4.81 eV more. Where the energy is below zero, the defect would form until it had moved the Fermi level. These energies put the crystal 58 meV per atom above its competing phases of other formulas, so it is taken as level with them, which narrows the chemical potentials' range or fixes them.", "At a charge of 0 the defect can capture an electron from the conduction-band bottom, which frees 5.59 eV. Its luminescence isn't settled, since its levels aren't, so these numbers are only for information. The atoms then move, by 6.4 amu^½ Å in mass-weighted distance, and give 2.88 eV to phonons, so the emission peaks at 2.71 eV. Of that relaxation, 0.62 eV is the correction for the cell's size, mostly for the ions' polarisation beyond it. The motion and its forces are only those within the cell. By the forces that set off that motion, the phonons' mean energy is 43 meV, and so the Huang–Rhys factor is 66. That makes the band 0.83 eV wide at half its height in the cold, and 1.00 eV at 300 K. The two states' parabolas cross 0.64 eV up, which is the classical barrier to capture without light. Any error in HSE06's gap passes into these energies.", "At a charge of +3 and 0 at least one starting structure didn't settle, or rearranged the whole cell, and is left out.", "These further numbers aren't settled. A state at a charge of +3 isn't counted, since the whole cell rearranged. If it is counted, then by r²SCAN's own states, at +3, +2, +1, 0 and −1, without the trapped one, (+3/+1) lies 0.46 eV above the valence-band top."], "on_the_method": {"known_error": "This sort of defect wasn't checked systematically, but donors' levels deeper than 0.1 eV were 0.4 eV from measured ones on average, and anion vacancies' 0.6 eV; formation energies were 0.5 eV off for Schottky and Frenkel pairs, nearly all in halides, and a like calculation of neutral oxygen vacancies was 0.8 eV off."}}, "run_times": {"this_property": ["Our DFT code, r²SCAN single point (10 atoms, 4×4×4 k-mesh): 9 s on 4 vCPUs (Intel Xeon).", "Our DFT code, HSE06 single point with band energies (10 atoms, 50 k-points, bands at 1 k-point): 34 s on 16 vCPUs (Intel Xeon).", "Our DFT code, r²SCAN single point with band energies (10 atoms, 5×5×5 k-mesh, bands at 4 k-points): 14 s on 4 vCPUs (Intel Xeon).", "Our DFT code, r²SCAN DFPT Γ-point phonons, permittivity and Born charges with their ground state (10 atoms, 4×4×4 k-mesh): 2.7 min on 16 vCPUs (Intel Xeon).", "pydefect, finite-size charge corrections, 22 runs: 2 to 3 s each on 4 vCPUs (Intel Xeon), summing to 51 s.", "Its runs, timed or not, include those on the perfect crystal, and any on an element, but not those behind its hull of competing phases."]}}